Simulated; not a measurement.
{"formula": "YIn3Br6", "space_group": "P2_1/c", "property": "spin–orbit splittings at the band edges", "method": {"name": "r²SCAN with spin–orbit coupling", "program": "dft", "known_error": "In our tests on 11 semiconductors with no atom heavier than tellurium, r²SCAN's split-off energies were typically 5% under the measured ones (in Carrier and Wei, arXiv:cond-mat/0403409), while its gaps are usually too narrow, and its spin splittings have had only one test against measurement (Sakano et al., arXiv:1205.3005)."}, "notes": ["The bands, and so the gap, were made self-consistent with spin–orbit coupling, with no atom moved.", "The crystal has an inversion, which with time reversal keeps every level twofold, so no band's spins are split.", "Coordinates of k are in the reciprocal axes of the conventional cell.", "The remaining notes are on the crystal's structure and ground state.", "The gap of a halide in r²SCAN+rVV10 is typically 25 to 35% too narrow, by our tests."], "structure": {"cell": {"a": 7.279, "b": 8.685, "c": 12.313, "beta": 119.36}, "sites": [["Y", "2a", 0, 0, 0], ["In", "2d", 0.5, 0, 0.5], ["In", "4e", 0.3087, 0.0927, 0.761], ["Br", "4e", 0.0798, 0.069, 0.2408], ["Br", "4e", 0.2232, 0.7243, 0.0791], ["Br", "4e", 0.3663, 0.1559, 0.0431]], "relaxed_in": "r²SCAN+rVV10", "starting_structure": "a calculated one from the Open Quantum Materials Database"}, "values": {"r²SCAN_gap_without_the_coupling_eV": 2.94, "r²SCAN_gap_with_the_coupling_eV": 2.9, "valence_top_at": "zone-boundary point k = (0, 0.5, 0.5)", "conduction_bottom_at": "zone-boundary point k = (0.5, 0, 0)", "valence_spin_splitting_meV": 0, "valence_spin_splitting_coefficient_α_eV_Å": 0, "conduction_spin_splitting_meV": 0, "conduction_spin_splitting_coefficient_α_eV_Å": 0}, "ground_state": {"method": "r²SCAN+rVV10", "program": "dft", "energy_above_hull_meV_per_atom": 32, "magnetic_order": "none"}, "notes_on_the_results": {"notes": ["Without the coupling, neither edge is a threefold level that lies clear of the other bands, so no split-off energy is given."]}, "run_times": {"this_property": ["r²SCAN single point (20 atoms, 16 k-points): 17 s on 4 vCPUs (Intel Xeon).", "r²SCAN single point (20 atoms, 60 k-points): 6 s on 16 vCPUs (AMD EPYC).", "r²SCAN single point with band energies, 2 runs (20 atoms, 16 k-points): 10 s (bands at 46 k-points) and 10 s (bands at 30 k-points) on 16 vCPUs (AMD EPYC).", "r²SCAN single point with band energies (20 atoms, 16 k-points, bands at 10 k-points): 29 s on 4 vCPUs (Intel Xeon).", "r²SCAN+SOC single point with band energies (20 atoms, 16 k-points, with a search for the band edges over many further k-points): 26 s on 16 vCPUs (Intel Xeon).", "Together these used 17 vCPU-minutes."]}}